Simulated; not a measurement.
{"formula": "Zn4MnTe4Se", "space_group": "I-4", "property": "magnetic ordering temperature, exchange couplings and magnons", "method": {"name": "r²SCAN+rVV10 fit to collinear orders' energies, with a classical Monte Carlo", "program": "The DFT code and UppASD 6.0.2", "known_error": "On insulators in our tests, it came within a quarter of the measured ordering temperature for 8 of 17, and was mostly too high."}, "notes": ["The couplings are from the energies of collinear orders, with the relaxed crystal held. 10 runs were made, in cells of up to 40 atoms. The k-meshes have 8 to 18 points.", "The Curie–Weiss temperature is much rougher than an ordering temperature, and can have the wrong sign where couplings compete.", "With the same couplings, quantum spins S would have mean-field and Curie–Weiss temperatures (S + 1)/S times as large as these classical ones.", "For Cr, Mn, Fe and Ni, r²SCAN's couplings are about 1.2 to 2.2 times too strong (judging by Alaei et al., arXiv:2504.15764). Classical spins order too low, which partly hides that in the temperature.", "The values leave out spin–orbit coupling.", "The remaining notes are on the crystal's structure and ground state.", "Without a U, the gap in r²SCAN+rVV10 of a compound with moments on an open d shell can be several times too narrow.", "With spin–orbit coupling a gap in r²SCAN+rVV10 is usually too narrow, so it needn't be nearer the real one than the gap without.", "r²SCAN+rVV10 can choose the wrong magnetic order, or give one to a crystal that really has none."], "caution": "Some of these results are doubtful; see the notes after them.", "values": {"neel_temperature_K": null}, "structure": {"cell": {"a": 9.534, "c": 6.04}, "sites": [["Zn", "8g", 0.0953, 0.3108, 0.4849], ["Mn", "2a", 0, 0, 0], ["Te", "8g", 0.1028, 0.7927, 0.7426], ["Se", "2c", 0, 0.5, 0.25]], "relaxed_in": "r²SCAN+rVV10", "starting_structure": "a calculated one, made by putting other elements into a structure from the Materials Project or the Crystallography Open Database and relaxing it with the learned potential PET-OMat"}, "ground_state": {"method": "r²SCAN+rVV10", "program": "dft", "energy_above_hull_meV_per_atom": 38, "magnetic_order": "antiferromagnetic"}, "notes_on_the_results": {"notes": ["The fit is too poor for any of the figures below to be given as a value. Such a misfit comes from couplings of more than two spins, from orbitals that are filled differently in different orders, or from longer couplings than could be fitted.", "They are fitted to E = −Σ J e·e over pairs of unit vectors, so a positive J favours parallel spins. There are 2 couplings, out to 7.4 Å, which take in those of longer bonds. Of the couplings, 1 is too small to tell from none, and taken as none. The fit misses the energies by 0.44 meV per spin, where those energies span 5.7 meV per spin. The spins are Mn 5.0 μB, by the orders' net moments.", "The chief couplings in meV, each with the first atom's number of such neighbours and how their spins lie: Mn–Mn −0.71 (8 at 7.39 Å, opposed).", "All of one atom's couplings add up to: Mn +5.70 meV. In such a sum each counts as positive where it favours this order. In the model, parallel spins lie 5.7 meV per spin above this order, with the structure held.", "In the model this order is stable against every small turn, so no spiral, canting or other order lies lower.", "In a classical Monte Carlo (UppASD) it orders at 17 K, against 22 K in mean field. The Curie–Weiss temperature is −22 K.", "Magnons, by UppASD's linear spin-wave theory without anisotropy: their band is 2.3 meV wide, and long waves travel at 1.6 km/s in the fastest direction and 1.0 in the slowest.", "The remaining notes are on the crystal's structure and ground state.", "The ground state's band edges weren't searched for again with spin–orbit coupling, so its gap with that may be too wide."]}, "run_times": {"this_property": ["r²SCAN+rVV10 single point, 2 runs (20 atoms, 16 k-points, spin-polarised): 31 to 44 s each on 4 vCPUs (AMD EPYC).", "r²SCAN+rVV10 single point, 8 runs (spin-polarised): from 13 s (20 atoms, 16 k-points) to 32 s (40 atoms, 8 k-points) on 16 vCPUs (AMD EPYC), summing to 3.0 min.", "UppASD, classical Heisenberg Monte Carlo temperature scan with the model's ground state and spin waves (2 spins and 8 couplings per cell, supercells of some thousands of spins): 25 s on 16 vCPUs (AMD EPYC).", "Together these used 59 vCPU-minutes."]}}